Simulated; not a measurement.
{"formula": "ZnIn2Se3S", "space_group": "P1", "property": "electric field gradients and quadrupole couplings", "method": {"name": "r²SCAN+rVV10", "program": "dft", "known_error": "In our tests on 74 crystals, 83 quadrupole couplings of various elements lay typically 10% from the measured ones, and within 25% four times in five, though small ones can be far off."}, "notes": ["The gradients are for atoms at rest. Vzz is the tensor's principal value of largest size. A coupling is the size of eQVzz/h, for the isotope's tabulated quadrupole moment Q (Stone, IAEA, INDC(NDS)-0833, 2021). A site's number counts its element's sites in the structure's order.", "Spin–orbit coupling is left out, which can move the gradients at and beside In. In our tests it moved some heavy elements' by next to nothing, and Bi's in Bi₂Se₃ by over half.", "The remaining notes are on the crystal's structure and ground state.", "The gap in r²SCAN+rVV10 is typically 20 to 30% too narrow, by our tests."], "structure": {"cell": {"a": 5.64, "b": 5.649, "c": 6.952, "alpha": 66.15, "beta": 66.18, "gamma": 89.61}, "sites": [["Zn", "1a", 0, 0, 0], ["In", "1a", 0.5071, 0.4895, 0.0034], ["In", "1a", 0.756, 0.2444, 0.5091], ["Se", "1a", 0.1366, 0.0735, 0.2685], ["Se", "1a", 0.3513, 0.8616, 0.7384], ["Se", "1a", 0.6067, 0.6475, 0.2692], ["S", "1a", 0.9011, 0.3707, 0.7541]], "relaxed_in": "r²SCAN+rVV10", "starting_structure": "a calculated one from the Open Quantum Materials Database"}, "values": {"sites": {"Zn": {"Vzz_1e21_V_per_m2": -0.94, "asymmetry": 0.46, "isotope": "67Zn", "quadrupole_coupling_size_MHz": 2.76, "highest_NQR_line_MHz": 0.797}, "In1": {"Vzz_1e21_V_per_m2": -0.94, "asymmetry": 0.64, "Vzz_axis": "at 50° to its shortest bond (to S)", "isotope": "115In", "quadrupole_coupling_size_MHz": 17.5, "highest_NQR_line_MHz": 2.81}, "In2": {"Vzz_1e21_V_per_m2": 0.75, "asymmetry": 0.41, "Vzz_axis": "towards a neighbouring Se", "isotope": "115In", "quadrupole_coupling_size_MHz": 14.0, "highest_NQR_line_MHz": 2.31}, "Se1": {"Vzz_1e21_V_per_m2": -17.1, "asymmetry": 0.38}, "Se2": {"Vzz_1e21_V_per_m2": -17.5, "asymmetry": 0.33}, "Se3": {"Vzz_1e21_V_per_m2": -17.6, "asymmetry": 0.4}, "S": {"Vzz_1e21_V_per_m2": -8.9, "asymmetry": 0.35, "isotope": "33S", "quadrupole_coupling_size_MHz": 14.9, "highest_NQR_line_MHz": 7.62}}}, "ground_state": {"method": "r²SCAN+rVV10", "program": "dft", "energy_above_hull_meV_per_atom": 10, "magnetic_order": "none"}, "notes_on_the_results": {"notes": ["By Löwdin's projections, In1's p orbital along the axis of Vzz holds 0.54 electrons, and the two across it 0.52 each on average; In2's p orbital along the axis of Vzz holds 0.53 electrons, and the two across it 0.52 each on average. These counts move charge from anions to cations, so they compare only between sites with like neighbours, and to about 0.03 electron. In our tests an imbalance of under 0.2 electron followed the gradient poorly."]}, "run_times": {"this_property": ["r²SCAN+rVV10 single point with electric field gradients (7 atoms, 240 k-points): 13 s on 16 vCPUs (AMD EPYC).", "r²SCAN+rVV10 single point (7 atoms, 240 k-points): 18 s on 16 vCPUs (AMD EPYC).", "Together these used 8.3 vCPU-minutes."]}}